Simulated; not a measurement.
{"formula": "RbIn(SeO4)2", "space_group": "R-3", "property": "Bader charges", "method": {"name": "r²SCAN, with Bader's analysis of the density", "program": "our DFT code", "known_error": "In our tests on over 100 crystals, our DFT code's and VASP's mean charges of an element differed by 0.01 e in the median, and by about 0.3 e at most, in perchlorates, where our DFT code's match a calculation with all the electrons."}, "notes": ["A Bader charge is not an oxidation state: in a salt it's usually smaller, and in an alloy it also counts how the atoms share the space.", "Our own script averages the atoms' charges, and gives any maximum of the density on a bond between two like atoms of a non-metal or metalloid to those atoms.", "The remaining notes are on the crystal's structure and ground state.", "The gap in r²SCAN is typically 20 to 30% too narrow, by our tests."], "structure": {"cell": {"a": 5.094, "c": 25.659}, "sites": [["Rb", "3a", 0, 0, 0], ["In", "3b", 0, 0, 0.5], ["Se", "6c", 0, 0, 0.2382], ["O", "6c", 0, 0, 0.3012], ["O", "18f", 0.012, 0.3127, 0.2167]], "relaxed_in": "r²SCAN", "starting_structure": "a calculated one, made by putting other elements into a structure from the Materials Project or the Crystallography Open Database and relaxing it with the learned potential PET-OMat"}, "values": {"mean_charges_e": {"Rb": 0.91, "In": 2.12, "Se": 2.99, "O": -1.13}, "mean_basin_volumes_Å3": {"Rb": 27.6, "In": 11.4, "Se": 8.4, "O": 16.7}}, "ground_state": {"method": "r²SCAN", "program": "our DFT code", "energy_above_hull_meV_per_atom": 0, "magnetic_order": "none"}, "run_times": {"this_property": ["Our DFT code, r²SCAN single point with Bader charges (12 atoms, 242 k-points): 27 s on 4 vCPUs (Intel Xeon)."]}}